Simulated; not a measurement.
{"step": "AlH2I* → AlHI* + H*", "face": "Mo(110)", "about": "Part of a network of reactions for the thermal atomic layer deposition of Mo on itself. The slab was cut from the crystal at rev-vdW-DF2's lattice (a = 3.149 Å), and is 6.7 Å thick, with its lowest 50% of atoms held. In rev-vdW-DF2's tests of this slab with Cl, CO and an adatom, a finer k-mesh than the energies' moved an energy of adsorption by up to 0.03 eV (1.5%), a wider cell (where the site was the same) by 0.02 eV (0.8%), and more held layers by 0.02 eV (0.9%), where the percentages are of those energies' mean size. ", "method": "Plane-wave PAW DFT in our DFT code. rev-vdW-DF2 made the structures and vibrations, from starts that learned potentials proposed, and r²SCAN+rVV10, optB88-vdW and RPBE are single points on those structures. optB88-vdW is close kin to rev-vdW-DF2, so their agreement shows little, and RPBE has no dispersion, so it binds large fragments too weakly. A star marks what is adsorbed. Each fragment is alone in its cell on a clean face, where a film that grows is crowded and rough. Energies are electronic, with no zero-point energy unless they say so. The slab is Mo64, with its lowest 32 atoms held, in a cell of 1.12 nm² by 25 Å, with a dipole correction. Its k-mesh is 2×2 shifted for structures and 3×3 for energies, which are extrapolated from a Gaussian smearing of 0.2 eV. Each energy had a search for lower electronic states. rev-vdW-DF2's also tested for a magnet, and the other methods have spin only where it found one. Wavenumbers are with the slab held still, so by the reduced mass the stretch of a bond to one of its atoms is too low, by up to about half where that atom is much the lighter. Reactants and products are each at their lowest found, and apart, from runs that aren't among those timed here. Free molecules and solids were relaxed in rev-vdW-DF2 too, in cells and meshes of their own, and each method has one cutoff for them and the slab. Atoms count as bonded within 1.22 times the sum of their covalent radii plus 0.1 Å, and hollows of different stacking aren't told apart.", "search": "The learned potential PET-MAD began 18 scans and 40 guesses with the bonds half made, and refined the lowest, which it also tried at 24 other places. Another learned potential climbed from 32 copies of the lowest tops. A second search began from a low pose of AlH2I* that DFT had relaxed, and DFT also tried pulling that apart. DFT tried 3 of the lowest paths, and a lower one may exist. Moves between sites and conformers are taken to be faster than the step. One calculator jumped between all these structures, which is the likely cause of any warning on its trajectory's energy.", "known_errors": ["Against 15 barriers of small molecules on Ru, Rh, Ir and NiAl, derived from measurements (three are those of functionals that match molecular beams, one of them RPBE), the mean absolute error was 0.41 eV (46% of the mean size) in rev-vdW-DF2, 0.50 (55%) in r²SCAN+rVV10, 0.35 (39%) in optB88-vdW and 0.16 (18%) in RPBE. On average rev-vdW-DF2 put the 7 from the gas 0.56 eV (77%) too low, the 5 splittings on the surface 0.29 eV (31%) too low and the 3 recombinations 0.28 eV (22%) too high. In rev-vdW-DF2, 29 differences between them of over 0.2 eV (0.87 on average) were 58% off, and 86% had the right sign. So rev-vdW-DF2 missed our pass mark (0.2 eV and 25%, with differences under 50% off and 85% right in sign). RPBE met it. Trends between faces are barely tested. No measured case had a halogen, a precursor or a large ligand, or was on Mo or a silicide.", "In all 26 whole reactions that were checked against tabulated enthalpies (of metal halides, carbonyls and RuO₄), all four methods put the way from the gaseous precursor to the film too far uphill, by a mean 1.6 to 1.9 eV a molecule (47% to 57% of the mean size). Their spread doesn't show this error, and how it's shared among the steps is unknown.", "A random 162 steps were searched again on PET-MAD alone, about three times as hard and from another seed. In rev-vdW-DF2 its top was over 0.1 eV lower (about 14% of a typical barrier) in 24, and that much higher in 11. Only 10 of the lower ones were converged saddles that lead to the products, and those were at most 0.5 eV lower.", "As a test of the program alone, VASP made r²SCAN+rVV10 single points on the same structures for 1099 steps of smaller fragments without spin. Its barriers differed from our DFT code's by a mean 0.004 eV (0.6% of their mean size), and by at most 0.03."], "outcome": "The top is a saddle that was converged on DFT's forces, with a negative curvature along its mode. DFT relaxations from its two sides gave the structures before and after it. Those could stop at 0.05 eV/Å, so either may be a shelf and no true minimum.", "top_above_the_reactants_eV": {"rev-vdW-DF2": 0.06, "r²SCAN+rVV10": 0.06, "optB88-vdW": 0.09, "RPBE": 0.07, "range": "0.03 eV, of values near zero (0.03 eV without RPBE)"}, "top_above_the_free_molecule_eV": {"rev-vdW-DF2": -3.68, "r²SCAN+rVV10": -4.06, "optB88-vdW": -3.53, "RPBE": -2.76, "range": "1.30 eV, 37% of their mean size (0.53 eV without RPBE)", "signs": "agree"}, "rates": {"about": "By transition-state theory, at kT/h over the highest in free energy of the top and the two sides, with no tunnelling, diffusion or count of equivalent paths. Where two fragments meet, a constant is per site, and is to be multiplied by both coverages. The adsorbate's atoms vibrate harmonically on a rigid slab, with imaginary modes and those under 50 cm⁻¹ raised to that, which understates the entropy of what is loosely bound.", "°C": [200, 300, 400], "forward": {"rev-vdW-DF2_zero_point_change_to_the_top_eV": -0.06, "rev-vdW-DF2_prefactor_over_the_top_at_300_°C_per_s": "1.2e+13", "log10_rate_constant_per_s": {"rev-vdW-DF2": [13.0, 13.1, 13.1], "r²SCAN+rVV10": [13.0, 13.1, 13.1], "optB88-vdW": [12.8, 12.9, 13.0], "RPBE": [12.7, 12.8, 12.9], "range": [0.3, 0.3, 0.2], "range_without_RPBE": [0.2, 0.2, 0.1]}}, "backward": {"rev-vdW-DF2_zero_point_change_to_the_top_eV": -0.04, "rev-vdW-DF2_prefactor_over_the_top_at_300_°C_per_s": "1.5e+13", "log10_rate_constant_per_s": {"rev-vdW-DF2": [12.1, 12.4, 12.5], "r²SCAN+rVV10": [12.4, 12.6, 12.8], "optB88-vdW": [12.5, 12.7, 12.9], "RPBE": [13.0, 13.1, 13.1], "range": [0.9, 0.7, 0.6], "range_without_RPBE": [0.4, 0.3, 0.4]}}, "from_the_gas": {"about": "Of an ideal gas that is trapped at every collision, and then either leaves or takes this step, on 15 sites a nm².", "collisions_per_site_and_s_at_10_Pa": [6500.0, 5900.0, 5400.0], "log10_chance_per_collision": {"rev-vdW-DF2": [0.0, 0.0, 0.0], "r²SCAN+rVV10": [0.0, 0.0, 0.0], "optB88-vdW": [0.0, 0.0, 0.0], "RPBE": [0.0, 0.0, 0.0], "range": [0.0, 0.0, 0.0], "range_without_RPBE": [0.0, 0.0, 0.0]}}}, "in_rev-vdW-DF2": {"apart": {"AlH2I*": "Al to 3 Mo; H to 1 Mo; I to 3 Mo", "AlHI*": "Al to 3 Mo; H to 1 Mo; I to 3 Mo", "H*": "H to 3 Mo"}, "along_the_path": {"before": {"eV_against_the_top_on_the_structures_mesh": -0.05, "parting_Al1–H3_Å": 1.8, "bonded": "Al to 3 Mo; H to 1 Mo; I to 3 Mo"}, "top": {"eV_against_the_top_on_the_structures_mesh": 0.0, "parting_Al1–H3_Å": 2.16, "bonded": "Al to 3 Mo; H to 1 Mo; I to 3 Mo"}, "after": {"eV_against_the_top_on_the_structures_mesh": -0.14, "parting_Al1–H3_Å": 3.33, "bonded": "Al to 3 Mo; H to 3 Mo; I to 3 Mo"}}, "at_the_top": {"bonds_to_the_slab_Å": {"Al1–Mo(s)": [2.55, 2.73, 2.96], "H3–Mo(s)": [1.83], "I4–Mo(s)": [2.81, 2.9, 2.91]}, "own_bonds_Å": {"Al1–H2": 1.59, "Al1–I4": 3.21}, "bader_charge_e": -0.32, "bader_charges_e": {"Al1": 1.26, "H2": -0.69, "H3": -0.47, "I4": -0.42}, "work_function_eV": {"clean": 4.84, "with_it": 4.68}, "d_band_centre_of_the_bonded_atoms_when_clean_eV": -0.21, "largest_move_of_a_slab_atom_Å": 0.12, "wavenumbers_cm-1": "440i 52 63 98 118 143 291 302 437 460 1523 1854", "structure_Å": "Al1 0.00 0.00 2.16; H2 -0.12 0.08 3.75; H3 -2.05 -0.21 1.54; I4 -0.67 3.14 2.34; Mo(s) -1.18 -0.61 -0.02; Mo(s) 1.63 -0.55 0.04; Mo(s) 0.75 1.98 0.09; Mo(s) -2.09 2.09 0.02; Mo(s) -0.22 4.64 0.00"}}, "notes": ["No barrier was sought between the gas and its adsorbed state."], "doubts": ["Some of these results are doubtful; see the notes after them."], "notes_on_the_results": {"doubts": ["AlH2I* is 0.57 eV higher in rev-vdW-DF2 in the lowest pose found with no bond past the usual limit."]}, "run_times": ["a search for a fragment's poses with the learned potential PET-MAD (68 atoms): 146 s on 16 vCPUs (AMD EPYC).", "a search for a step's saddles with the learned potential PET-MAD, 2 runs (68 atoms): 346 to 384 s each on 16 vCPUs (AMD EPYC, Intel Xeon).", "rev-vdW-DF2 search for a saddle and its ends in our DFT code, with the learned potential PET-MAD choosing the steps, 3 runs (68 atoms): 162 to 929 s each on 16 vCPUs (AMD EPYC).", "rev-vdW-DF2 relaxation of a slab in our DFT code (64 atoms): 29 s on 16 vCPUs (AMD EPYC).", "rev-vdW-DF2 single point on a slab in our DFT code, with a search for lower electronic states, 3 runs (64 to 68 atoms): 20 to 469 s each on 16 vCPUs (AMD EPYC, Intel Xeon).", "r²SCAN+rVV10 single point on a slab in our DFT code, with a search for lower electronic states, 2 runs (64 to 68 atoms): 166 to 193 s each on 16 vCPUs (AMD EPYC).", "optB88-vdW single point on a slab in our DFT code, with a search for lower electronic states, 2 runs (64 to 68 atoms): 41 to 59 s each on 16 vCPUs (AMD EPYC).", "RPBE single point on a slab in our DFT code, with a search for lower electronic states, 2 runs (64 to 68 atoms): 45 s each on 16 vCPUs (AMD EPYC).", "searches for saddles and their ends with a learned potential, and not DFT (68 atoms): 12 s on one shared H100.", "rev-vdW-DF2 force constants of an adsorbate by finite differences in our DFT code (68 atoms): 1,183 s on 16 vCPUs (Intel Xeon)."]}